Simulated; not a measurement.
{"formula": "PbMnPtO6", "space_group": "P-31c", "property": "magnetic ground state among collinear orders", "method": {"name": "r²SCAN", "program": "dft", "known_error": "On insulators without a U in our tests, it told rightly whether a magnet has a net moment or is an antiferromagnet in 124 of 135, missed measured ordered moments by 0.4 μB on average, and gave an order to 9 of 22 that really have none. Its competing phases and elements may have used any of our builds. Put on one zero, their energies agreed within 0.13 meV per atom in nine of ten, but about one magnetic run in fifty ended in another state."}, "notes": ["The moments are spins alone, and a site's is that within a sphere whose radius is about 0.4 of its atom's shortest bond.", "The values with spin–orbit coupling rest on a further run, with no atom moved and the spins started along c. All the others leave it out."], "caution": "Some of these results are doubtful; see the notes after them.", "structure": {"cell": {"a": 5.069, "c": 9.259}, "sites": [["Pb", "2b", 0, 0, 0], ["Mn", "2c", "1/3", "2/3", 0.25], ["Pt", "2d", "2/3", "1/3", 0.25], ["O", "12i", 0.015, 0.3688, 0.1353]], "relaxed_in": "r²SCAN", "starting_structure": "a calculated one from the Alexandria database"}, "values": {"magnetic_order": "antiferromagnetic", "kind_of_order_is_decided_in_this_method": true, "net_moment_μB_per_formula_unit": 0.0, "site_moments_μB": {"Mn": [2.47, -2.47]}, "with_spin_orbit": {"sizes_of_spin_moments_μB": {"Mn": 2.47}}, "without_it_on_the_same_k_points": {"sizes_of_spin_moments_μB": {"Mn": 2.47}}, "list_of_orders": [{"order": "the ground state's order (spins opposed in 2/3 of the Mn–Mn pairs at 5.07 Å and 1/3 at 5.48 Å)", "energy_meV_per_magnetic_atom": -11.5}, {"order": "spins opposed in 2/3 of the Mn–Mn pairs at 5.07 Å and 2/3 at 5.48 Å", "energy_meV_per_magnetic_atom": -10.6}, {"order": "parallel spins", "energy_meV_per_magnetic_atom": 0}, {"order": "spins opposed in none of the Mn–Mn pairs at 5.07 Å and half at 5.48 Å", "energy_meV_per_magnetic_atom": 0.3}]}, "ground_state": {"method": "r²SCAN", "program": "dft", "energy_above_hull_meV_per_atom": 43}, "notes_on_the_results": {"notes": ["By their coarse meshes of k-points, the list's energies can be several meV off.", "Spins are opposed in 2/3 of the Mn–Mn pairs at 5.07 Å and in 1/3 at 5.48 Å. The spins form (100) layers 1.5 to 2.9 Å apart, two up and two down.", "This is the lowest state found from 15 collinear starts. The list's distances and energies, per Mn, are from rougher runs with fewer k-points, on the structure relaxed from parallel spins. With the full k-points, and relaxed only where that promised a gain, this state lies 11.8 meV per Mn below parallel spins. Relaxing this order promised next to no gain, so its structure is the one to which the parallel start relaxed. The list leaves out further states, from +0.6 up.", "The ground state's band edges weren't searched for again with spin–orbit coupling, so its gap with that may be too wide.", "Without a U, the gap in r²SCAN of a compound with moments on an open d shell can be several times too narrow."]}}